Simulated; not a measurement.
{"formula": "LaPt4P6", "space_group": "C2/c", "property": "relaxed structure and formation energy", "method": {"name": "r²SCAN", "program": "our DFT code", "known_error": "On compounds other than oxides and halides in our tests, it missed measured formation enthalpies by 0.06 eV per atom and volumes by 1.6% on average. Its competing phases and elements may have used any of our builds. Put on one zero, their energies agreed within 0.13 meV per atom in nine of ten, but about one magnetic run in fifty ended in another state."}, "notes": ["A learned potential took the relaxation's first steps, and DFT finished it. No distortion of lower symmetry was looked for, except any that an order of spins or orbitals brings, so the crystal may be unstable against one.", "The values with spin–orbit coupling rest on a further run, with no atom moved. All the others leave it out. In our tests on six compounds, our DFT code and VASP differed by 0.01 eV per atom on average in the coupling's effect on the formation energy.", "The hull is built from a list of measured and predicted phases of these elements, in the same method. Most of those were relaxed by a learned potential and then loosely by DFT, which in a few left the potential's cell as it was.", "In our tests the cohesive energies of 22 transition metals missed by 0.4 eV per atom on average, and a compound carries its elements' errors in proportion.", "The states at the Fermi level are averaged over about 0.1 eV.", "A label such as Pt1 counts that element's sites, in the structure's order.", "The formation energy is relative to double hcp La, fcc Pt and black P (measured enthalpies usually start from red P or else from white P, which lies higher).", "Our list of phases has no other structure of this formula, so none was compared."], "values": {"formation_energy_eV_per_atom": -0.948, "energy_above_hull_meV_per_atom": 44, "cohesive_energy_eV_per_atom": 5.22, "band_gap_eV": 0.0, "states_at_fermi_level_per_eV_per_atom": 0.32, "unenhanced_sommerfeld_coefficient_mJ_per_K2_per_mol_of_atoms": 0.76, "density_g_per_cm3": 9.55, "volume_Å3_per_atom": 17.47, "magnetic_order": "none", "formation_energy_with_spin_orbit_eV_per_atom": -0.937, "band_gap_with_spin_orbit_eV": 0.0, "states_at_fermi_level_with_spin_orbit_per_eV_per_atom": 0.31, "dimensions_of_bonding": 3, "is_polar": false, "nearest_neighbours_Å": {"P–P": 2.2, "Pt–P": 2.37, "La–Pt": 2.82}, "neighbours": {"La": "6 Pt (2 at 2.82, 2 at 2.96 and 2 at 3.03 Å) and 2 P at 3.35 Å [4 more P at 3.57 to 3.64 Å]", "Pt1": "4 P (2 at 2.37 and 2 at 2.41 Å) and 2 La at 2.96 Å [PtP₄ square]", "Pt2": "6 P (4 at 2.41 and 2 at 2.42 Å) [PtP₆ octahedron, angles 84 to 96°]", "Pt3": "4 P (1 at 2.39, 2 at 2.42 and 1 at 2.45 Å) and 2 La at 2.82 and 3.03 Å [PtP₄ square]", "P1": "1 P at 2.21 Å, 3 Pt (1 at 2.41, 1 at 2.42 and 1 at 2.45 Å) and 1 La at 3.35 Å", "P2 and P3": "1 P at 2.20 Å and 3 Pt at 2.37 to 2.42 Å"}, "shortest_distances_of_other_pairs_Å": {"Pt–Pt": 3.65}, "lowest_mixture_of_other_formulas": [{"formula": "PtP2", "space_group": "Pa-3", "share_of_atoms": 0.636, "formation_energy_eV_per_atom": -0.794, "structure_is_from": "the Materials Project"}, {"formula": "La2Pt4P3", "space_group": "I-4m2", "share_of_atoms": 0.273, "formation_energy_eV_per_atom": -1.27, "structure_is_by_analogy": true}, {"formula": "LaPtP", "space_group": "P6_3/mmc", "share_of_atoms": 0.091, "formation_energy_eV_per_atom": -1.553, "structure_is_from": "the Materials Project"}], "energy_above_that_mixture_meV_per_atom": 44}, "structure": {"cell": {"a": 8.277, "b": 8.062, "c": 11.523, "beta": 90.56}, "sites": [["La", "4e", 0, 0.0845, 0.25], ["Pt", "4a", 0, 0, 0], ["Pt", "4b", 0, 0.5, 0], ["Pt", "8f", 0.2206, 0.2159, 0.7502], ["P", "8f", 0.108, 0.4853, 0.6944], ["P", "8f", 0.1369, 0.2469, 0.9493], ["P", "8f", 0.2503, 0.3646, 0.4484]], "relaxed_in": "r²SCAN", "before_relaxation": {"source": "a guess, made by putting other elements into another crystal's structure, and relaxing or resizing it with learned potentials", "space_group": "C2/c", "cell": {"a": 8.25, "b": 8.041, "c": 11.53, "beta": 90.33}, "sites": [["La", "4e", 0, 0.0692, 0.25], ["Pt", "4a", 0, 0, 0], ["Pt", "4b", 0, 0.5, 0], ["Pt", "8f", 0.2255, 0.2223, 0.7499], ["P", "8f", 0.1078, 0.4889, 0.6934], ["P", "8f", 0.1375, 0.2489, 0.9479], ["P", "8f", 0.2482, 0.3642, 0.4469]]}}, "notes_on_the_results": {"notes": ["Through their 4 P, Pt1 and Pt3 each share corners with 8 Pt (Pt–P–Pt 105 to 118°). Through its 6 P, Pt2 shares corners with 12 Pt (Pt–P–Pt 115 to 118°). That count leaves out La.", "No lower state came from starting with parallel spins.", "Its Fermi level lies about 0.8 eV above a gap of about 0.4 eV, with 2 electrons between them for every 22 atoms."]}, "run_times": {"relaxation_and_ground_state": ["The learned potential PET-MAD, first guess at the structure, which DFT may not use (22 atoms): 20 s on 4 vCPUs (Intel Xeon).", "Our DFT code, r²SCAN single point (22 atoms, 30 k-points, spin-polarised): 21 s on 4 vCPUs (AMD EPYC).", "Our DFT code, r²SCAN single point, 4 runs (22 atoms): from 7 s (96 k-points, light settings) to 15 s (216 k-points) on 16 vCPUs (AMD EPYC), summing to 45 s.", "Our DFT code, r²SCAN relaxation (22 atoms, 100 k-points, 6 steps): 16 s on 16 vCPUs (AMD EPYC).", "Our DFT code, r²SCAN single point with band energies (22 atoms, 128 k-points, bands at 150 k-points): 40 s on 16 vCPUs (AMD EPYC).", "Our DFT code, r²SCAN single point with density of states (22 atoms, 50 k-points, 400-point k-mesh for the density of states): 24 s on 16 vCPUs (AMD EPYC).", "Our DFT code, r²SCAN+SOC single point with density of states (22 atoms, 50 k-points, 400-point k-mesh for the density of states): 98 s on 16 vCPUs (AMD EPYC).", "Together these used 62 vCPU-minutes."]}}